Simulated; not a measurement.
{"formula": "Ta2Ni9Ga", "space_group": "P4/mmm", "property": "electric field gradients and quadrupole couplings", "method": {"name": "r²SCAN", "program": "our DFT code", "known_error": "In our tests on 74 crystals, 83 quadrupole couplings of various elements lay typically 10% from the measured ones, and within 25% four times in five, though small ones can be far off."}, "notes": ["The gradients are for atoms at rest. Vzz is the tensor's principal value of largest size. A coupling is the size of eQVzz/h, for the isotope's tabulated quadrupole moment Q (Stone, IAEA, INDC(NDS)-0833, 2021). A site's number counts its element's sites in the structure's order.", "Spin–orbit coupling is left out, which can move the gradients at and beside Ta. In our tests it moved some heavy elements' by next to nothing, and Bi's in Bi₂Se₃ by over half.", "The gradient at Ni1, Ni2, Ni3 and Ni4 is less sure than the known error says. In our repeats of gradients over 0.3 × 10²¹ V/m² that passed our other checks, our DFT code's and VASP's sizes differed by over a quarter at 17 of 48 sites of Ni and 12 of 44 of Ir, against 4% of all others."], "caution": "Some of these results are doubtful; see the notes after them.", "structure": {"cell": {"a": 3.617, "c": 10.737}, "sites": [["Ta", "2g", 0, 0, 0.3263], ["Ni", "1c", 0.5, 0.5, 0], ["Ni", "2e", 0, 0.5, 0.5], ["Ni", "2h", 0.5, 0.5, 0.3327], ["Ni", "4i", 0, 0.5, 0.1636], ["Ga", "1a", 0, 0, 0]], "relaxed_in": "r²SCAN", "starting_structure": "a calculated one from the Alexandria database"}, "values": {"sites": {"Ta": {"Vzz_1e21_V_per_m2": 1.68, "asymmetry": 0.0, "isotope": "181Ta", "quadrupole_coupling_size_MHz": 129, "highest_NQR_line_MHz": 27.5}, "Ni1": {"Vzz_1e21_V_per_m2": -2.56, "asymmetry": 0.0, "isotope": "61Ni", "quadrupole_coupling_size_MHz": 10.0, "highest_NQR_line_MHz": 5.01}, "Ni2": {"Vzz_1e21_V_per_m2": -2.59, "asymmetry": 0.12, "isotope": "61Ni", "quadrupole_coupling_size_MHz": 10.1, "highest_NQR_line_MHz": 5.08}, "Ni3": {"Vzz_1e21_V_per_m2": -3.15, "asymmetry": 0.0, "isotope": "61Ni", "quadrupole_coupling_size_MHz": 12.3, "highest_NQR_line_MHz": 6.17}, "Ni4": {"Vzz_1e21_V_per_m2": -2.81, "asymmetry": 0.23, "isotope": "61Ni", "quadrupole_coupling_size_MHz": 11.0, "highest_NQR_line_MHz": 5.56}, "Ga": {"Vzz_1e21_V_per_m2": 0.17, "asymmetry": 0.0, "Vzz_axis": "along c", "isotope": "69Ga", "quadrupole_coupling_size_MHz": 0.712, "highest_NQR_line_MHz": 0.356}}}, "ground_state": {"method": "r²SCAN", "program": "our DFT code", "energy_above_hull_meV_per_atom": 40, "magnetic_order": "none"}, "notes_on_the_results": {"notes": ["At Ga, a coarser mesh of k-points changes the gradient by 10%.", "By Löwdin's projections, Ga's p orbital along the axis of Vzz holds 0.96 electrons, and the two across it 0.91 each on average. These counts move charge from anions to cations, so they compare only between sites with like neighbours, and to about 0.03 electron. In our tests an imbalance of under 0.2 electron followed the gradient poorly.", "At Ta, Ni1, Ni2, Ni3 and Ni4, a coarser mesh of k-points may change the gradient by up to a quarter, or by 0.04 × 10²¹ V/m² where it is small."]}, "run_times": {"this_property": ["Our DFT code, r²SCAN single point with electric field gradients (12 atoms, 1,296 k-points): 17 s on 16 vCPUs (AMD EPYC).", "Our DFT code, r²SCAN single point with electric field gradients (12 atoms, 588 k-points): 38 s on 4 vCPUs (AMD EPYC).", "Our DFT code, r²SCAN single point (12 atoms, 588 k-points): 72 s on 4 vCPUs (Intel Xeon).", "Together these used 12 vCPU-minutes."]}}